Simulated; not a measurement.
{"material": "amorphous SiO₂/largely crystalline HfO₂ with an oxide layer of 75% Ti and 25% Ho", "family": "dipole layers between amorphous silica and largely crystalline hafnia", "design": {"dopant": "Ho", "codopant": "Ti", "share": 75}, "added_cations_1e14_per_cm2": {"Ho": 1.81, "Ti": 5.44}, "method": "Learned potentials made this structure. NEP89 quenched the two films, and PET-MAD relaxed them, and then, with every mass set to 25 u, melted the middle of the stack at 5000 K, held it at 3200 K for 4.5 ps, cooled it to 1400 K in 9 ps and then to 100 K, and relaxed it. r²SCAN in our DFT code at 500 eV (PAW, Γ point, dipole correction) then relaxed it for up to 12 steps, towards 0.12 eV/Å. Atoms tagged 0 stayed where the potentials put them, and those tagged 2 moved as one body. The undoped stacks' and crystalline oxides' values were calculated beforehand in our DFT code, with the same PAW files. A threshold shift is the vacuum step of a blank, which is the same stack with a layer of HfO₂, less this stack's. The learned potential is poor for open 4f shells, so it melted Y in place of Ho, and only the DFT relaxation tells the two apart. There Ho is trivalent, with its 4f electrons held in the core, so their levels are left out of the gap.", "check_against_measurements": "This method missed its check: for six elements, differences between mean shifts were 0.32 V off, where 0.25 was allowed and predicting no change gives 0.44. That supports a large change's direction, and not its size. The other quantities are unchecked. No measured shift was compared for Ho. Measured with Ti alone, in other stacks: about +0.25 V for 1 nm of its oxide (Maeng et al., Applied Physics Letters 96, 082905, 2010).", "limits": "There is no silicon channel, gate metal or fixed charge, and the layer was put at the interface by hand. The potentials have no explicit long-range electrostatics. PET-MAD's energies favour large dipoles more than r²SCAN's do, so it probably exaggerates differences between layers. The slab's free faces can set its gap. The melt's height is fixed by an assumed volume for each oxide, which the added thickness mostly repeats.", "note": "This is one small glass. Its step scatters from glass to glass by 0.6 to 1.2 V, depending on the layer, so only the mean of many is a prediction. A state's shares are as our DFT code divides it among the atoms, and another division would give other shares.", "caution": "Some of these results are doubtful; see the notes after them.", "zero_of_the_shifts": "The blank only adds HfO₂ to HfO₂, which should shift nothing, yet its vacuum step lies 0.26 ± 0.05 V from that of the stack with no layer, for an unknown cause. So the zero of these shifts is unsure by about that much, and those from the blank were mostly more negative than the measured ones. This layer's mean shift is negative from the blank and positive from the stack with no layer, so the calculation doesn't show which way it moves a threshold.", "threshold_shift_of_all_cells_V": {"mean": -0.212, "standard_error": 0.063, "cells": 127, "mean_from_the_stack_with_no_layer": 0.057}, "r2SCAN": {"vacuum_step_hafnia_less_silica_eV": -0.891, "slab_gap_eV": 3.065, "highest_filled_state_shares": {"O": 0.95, "Si": 0.0, "Hf": 0.03, "Ti": 0.0, "Ho": 0.01}, "lowest_empty_state_shares": {"O": 0.18, "Si": 0.0, "Hf": 0.03, "Ti": 0.79, "Ho": 0.0}, "threshold_shift_V": -0.933, "largest_force_left_eV_per_angstrom": 0.092, "dopants": {"Ho": {"effective_coordination_number": 3.9, "oxygen_bond_angstrom": 2.163, "share_of_its_oxygens_on_Si": 0.11, "share_of_its_oxygens_on_Hf": 0.67}, "Ti": {"effective_coordination_number": 4.77, "oxygen_bond_angstrom": 1.911, "share_of_its_oxygens_on_Si": 0.15, "share_of_its_oxygens_on_Hf": 0.73}}, "Si_O_Si_bridges": 44, "oxygens_on_one_Si": 8, "O_O_bonds": 0}, "structure_from_the_learned_potentials": {"cell_angstrom": [10.5, 10.5, 29.0], "elements": "O Si O O O O O O Si Si O O O Si O O O Si O O Si O O O Si Si O Si Si Si Si O O O O O O Si Si O Si O Si O O O O O Si Si O O O Si O O O Si O O Si O Si O O Si Si O O O O O Hf O O O Hf O O O O O O O O O Hf O Hf O O O O O O O Hf O O O O O Hf O Hf O O O Hf O Hf Hf Hf O O O Hf O Hf Hf O O O Hf Hf O Hf O Hf O O Hf O O O Hf O Hf Hf Hf O Hf O O O O O Ti O Ti O Ho O O O O Ho Ti O O Ti O O Ti Ti O O", "tags": "11000011000111110101000110110001100010001001010111000100100101010110100021211122221122221212212211122111121222221212111121122122212211111212211111111111111111111111111", "positions_angstrom": [[0.301, 3.99, 12.217], [0.765, 1.139, 9.335], [7.84, 9.416, 5.769], [8.157, 5.403, 7.558], [1.144, 0.239, 6.016], [3.814, 4.537, 5.756], [7.241, 8.789, 10.197], [6.688, 0.934, 9.843], [5.002, 1.686, 6.291], [2.759, 5.348, 6.719], [5.724, 2.92, 5.545], [5.186, 2.423, 12.674], [4.849, 9.707, 10.487], [6.296, 2.74, 13.834], [6.578, 6.788, 11.982], [4.167, 5.676, 16.235], [7.448, 3.324, 9.067], [9.724, 5.118, 11.661], [1.737, 1.59, 8.138], [2.96, 10.308, 12.52], [8.158, 5.497, 5.931], [0.932, 2.723, 5.818], [3.029, 6.828, 6.137], [9.251, 4.876, 10.073], [10.178, 8.043, 11.739], [9.995, 9.21, 8.821], [9.966, 8.507, 10.229], [1.145, 2.75, 11.677], [6.322, 9.556, 6.335], [4.019, 7.942, 6.753], [8.679, 4.283, 8.608], [5.245, 5.896, 10.094], [0.127, 6.503, 11.733], [1.177, 5.092, 6.618], [6.14, 9.698, 7.953], [0.122, 8.522, 5.773], [0.816, 1.381, 12.625], [4.744, 5.787, 8.615], [5.435, 4.437, 6.0], [9.903, 0.354, 8.871], [5.062, 6.285, 11.648], [5.652, 0.36, 5.675], [0.051, 3.935, 6.396], [4.483, 4.874, 12.192], [9.838, 3.474, 7.79], [5.028, 3.063, 10.171], [8.956, 8.503, 7.809], [1.505, 0.136, 10.394], [1.469, 10.452, 12.0], [6.158, 2.339, 9.215], [4.578, 7.365, 8.19], [5.369, 8.294, 5.921], [9.338, 4.465, 5.442], [7.265, 8.258, 11.733], [8.583, 6.984, 5.53], [2.973, 9.179, 6.662], [0.499, 2.46, 10.223], [1.333, 9.26, 6.619], [5.412, 1.902, 7.836], [2.756, 2.964, 11.635], [9.041, 8.372, 6.187], [6.229, 4.319, 14.303], [1.845, 1.586, 6.518], [8.712, 8.115, 12.417], [5.596, 4.886, 7.562], [4.351, 3.333, 11.63], [6.193, 9.9, 9.57], [3.397, 1.702, 6.108], [0.603, 9.164, 12.462], [3.217, 5.222, 8.302], [0.969, 8.95, 8.176], [6.674, 5.241, 5.301], [6.538, 7.599, 23.272], [7.253, 7.867, 18.083], [10.494, 5.861, 23.646], [1.401, 9.26, 19.844], [4.54, 0.536, 16.076], [9.61, 2.24, 19.811], [2.436, 9.357, 23.693], [5.241, 9.348, 23.642], [2.754, 4.101, 21.869], [0.035, 4.112, 21.683], [4.189, 9.279, 20.057], [6.794, 2.449, 20.1], [2.436, 5.851, 23.687], [8.01, 0.602, 21.882], [6.536, 0.6, 23.269], [7.682, 9.353, 23.699], [8.206, 6.006, 17.965], [0.041, 0.604, 21.686], [8.584, 5.178, 12.786], [10.486, 2.364, 23.637], [2.76, 0.602, 21.878], [1.955, 0.781, 18.476], [5.291, 7.594, 21.684], [8.013, 7.606, 21.888], [3.052, 5.888, 18.18], [4.155, 2.302, 19.992], [3.143, 9.65, 16.409], [5.284, 4.098, 21.676], [2.43, 2.356, 23.688], [4.158, 7.533, 12.206], [5.814, 0.709, 19.687], [1.405, 5.732, 19.629], [2.952, 9.395, 18.457], [0.043, 7.618, 21.693], [9.775, 7.362, 17.87], [8.007, 4.108, 21.876], [3.874, 5.851, 22.159], [7.677, 2.353, 23.688], [9.125, 5.856, 22.172], [1.287, 4.105, 23.266], [0.641, 6.768, 16.286], [5.29, 0.595, 21.681], [1.572, 3.256, 19.006], [5.239, 5.844, 23.638], [5.641, 7.634, 19.537], [9.746, 10.31, 17.87], [0.362, 7.486, 19.588], [7.694, 5.834, 14.52], [5.235, 2.352, 23.635], [9.265, 4.226, 18.277], [6.721, 9.388, 19.911], [1.292, 7.606, 23.276], [1.287, 0.605, 23.271], [4.199, 5.942, 20.02], [3.876, 9.352, 22.165], [7.682, 5.85, 23.697], [9.12, 2.357, 22.163], [9.41, 5.946, 20.057], [10.492, 9.364, 23.657], [3.871, 2.352, 22.158], [1.914, 7.44, 15.008], [6.705, 5.75, 19.369], [9.334, 9.266, 20.05], [5.298, 4.036, 16.335], [7.007, 5.353, 16.45], [6.532, 4.101, 23.264], [0.2, 0.421, 19.479], [9.129, 9.357, 22.177], [2.761, 7.604, 21.881], [5.628, 4.039, 19.649], [3.614, 2.382, 16.593], [5.695, 2.108, 15.213], [9.336, 6.151, 15.553], [7.765, 2.232, 13.508], [4.76, 9.698, 14.246], [8.23, 2.47, 18.182], [6.469, 9.377, 12.596], [3.055, 2.329, 18.394], [4.314, 7.673, 17.984], [9.248, 1.337, 14.662], [8.855, 2.207, 16.564], [1.543, 5.237, 16.974], [4.512, 0.538, 18.13], [1.806, 7.674, 17.928], [3.93, 7.768, 15.482], [0.127, 4.245, 19.611], [6.18, 9.891, 16.286], [4.17, 4.12, 18.214], [6.75, 9.31, 14.67], [6.542, 3.305, 17.817], [7.441, 0.692, 18.387], [4.503, 9.372, 12.298], [8.177, 9.458, 18.536], [6.586, 7.493, 14.705], [8.417, 9.966, 14.667]]}, "structure_after_r2SCAN": {"cell_angstrom": [10.5, 10.5, 29.0], "elements": "O Si O O O O O O Si Si O O O Si O O O Si O O Si O O O Si Si O Si Si Si Si O O O O O O Si Si O Si O Si O O O O O Si Si O O O Si O O O Si O O Si O Si O O Si Si O O O O O Hf O O O Hf O O O O O O O O O Hf O Hf O O O O O O O Hf O O O O O Hf O Hf O O O Hf O Hf Hf Hf O O O Hf O Hf Hf O O O Hf Hf O Hf O Hf O O Hf O O O Hf O Hf Hf Hf O Hf O O O O O Ti O Ti O Ho O O O O Ho Ti O O Ti O O Ti Ti O O", "tags": "11000011000111110101000110110001100010001001010111000100100101010110100021211122221122221212212211122111121222221212111121122122212211111212211111111111111111111111111", "positions_angstrom": [[0.442, 3.991, 12.174], [0.783, 1.113, 9.34], [7.84, 9.416, 5.769], [8.157, 5.403, 7.558], [1.144, 0.239, 6.016], [3.814, 4.537, 5.756], [7.291, 8.736, 10.133], [6.704, 0.901, 9.835], [5.002, 1.686, 6.291], [2.759, 5.348, 6.719], [5.724, 2.92, 5.545], [5.306, 2.237, 12.562], [4.888, 9.608, 10.472], [6.459, 2.463, 13.703], [6.65, 6.669, 11.879], [4.328, 5.346, 16.048], [7.448, 3.324, 9.067], [9.836, 5.073, 11.599], [1.737, 1.59, 8.138], [3.005, 10.213, 12.514], [8.158, 5.497, 5.931], [0.932, 2.723, 5.818], [3.029, 6.828, 6.137], [9.318, 4.864, 10.029], [10.229, 7.994, 11.707], [9.995, 9.21, 8.821], [9.998, 8.492, 10.214], [1.226, 2.702, 11.678], [6.322, 9.556, 6.335], [4.019, 7.942, 6.753], [8.679, 4.283, 8.608], [5.197, 5.837, 10.097], [0.222, 6.47, 11.664], [1.177, 5.092, 6.618], [6.14, 9.698, 7.953], [0.122, 8.522, 5.773], [0.885, 1.33, 12.616], [4.744, 5.787, 8.615], [5.435, 4.437, 6.0], [9.903, 0.354, 8.871], [5.115, 6.169, 11.662], [5.652, 0.36, 5.675], [0.051, 3.935, 6.396], [4.594, 4.743, 12.224], [9.838, 3.474, 7.79], [5.046, 3.034, 10.136], [8.956, 8.503, 7.809], [1.54, 0.092, 10.374], [1.525, 10.403, 11.981], [6.18, 2.309, 9.206], [4.578, 7.365, 8.19], [5.369, 8.294, 5.921], [9.338, 4.465, 5.442], [7.318, 8.143, 11.647], [8.583, 6.984, 5.53], [2.973, 9.179, 6.662], [0.539, 2.421, 10.241], [1.333, 9.26, 6.619], [5.412, 1.902, 7.836], [2.841, 2.858, 11.639], [9.041, 8.372, 6.187], [6.45, 4.038, 14.162], [1.845, 1.586, 6.518], [8.752, 7.985, 12.354], [5.596, 4.886, 7.562], [4.432, 3.22, 11.625], [6.221, 9.861, 9.568], [3.397, 1.702, 6.108], [0.611, 9.144, 12.448], [3.217, 5.222, 8.302], [0.969, 8.95, 8.176], [6.674, 5.241, 5.301], [6.751, 7.216, 23.096], [7.433, 7.501, 17.903], [10.707, 5.478, 23.469], [1.599, 8.895, 19.684], [4.654, 0.253, 15.937], [9.804, 1.873, 19.648], [2.649, 8.974, 23.517], [5.454, 8.965, 23.466], [2.968, 3.719, 21.693], [0.248, 3.73, 21.506], [4.401, 8.901, 19.874], [7.006, 2.091, 19.906], [2.65, 5.468, 23.51], [8.224, 0.22, 21.705], [6.75, 0.217, 23.093], [7.896, 8.97, 23.522], [8.422, 5.662, 17.841], [0.254, 0.221, 21.509], [8.671, 5.068, 12.684], [10.7, 1.981, 23.46], [2.974, 0.219, 21.701], [2.128, 0.423, 18.348], [5.504, 7.211, 21.508], [8.226, 7.224, 21.712], [3.232, 5.524, 17.979], [4.356, 1.966, 19.83], [3.308, 9.322, 16.278], [5.497, 3.716, 21.5], [2.644, 1.973, 23.511], [4.229, 7.407, 12.254], [6.021, 0.346, 19.519], [1.592, 5.36, 19.443], [3.134, 9.048, 18.308], [0.256, 7.235, 21.517], [9.965, 7.027, 17.733], [8.22, 3.725, 21.7], [4.088, 5.468, 21.983], [7.891, 1.97, 23.511], [9.338, 5.474, 21.996], [1.5, 3.722, 23.089], [0.829, 6.473, 16.12], [5.503, 0.212, 21.505], [1.754, 2.909, 18.818], [5.453, 5.461, 23.461], [5.828, 7.266, 19.35], [9.941, 9.939, 17.705], [0.571, 7.124, 19.43], [7.808, 5.622, 14.446], [5.449, 1.969, 23.458], [9.442, 3.843, 18.107], [6.922, 9.013, 19.733], [1.506, 7.224, 23.099], [1.5, 0.223, 23.094], [4.391, 5.573, 19.823], [4.089, 8.969, 21.988], [7.896, 5.467, 23.52], [9.334, 1.974, 21.986], [9.606, 5.571, 19.869], [10.706, 8.982, 23.48], [4.084, 1.97, 21.982], [2.13, 7.128, 14.869], [6.9, 5.387, 19.212], [9.537, 8.895, 19.881], [5.499, 3.74, 16.18], [7.155, 5.052, 16.335], [6.746, 3.718, 23.088], [0.379, 0.048, 19.32], [9.342, 8.974, 22.0], [2.974, 7.222, 21.704], [5.806, 3.678, 19.471], [3.655, 2.012, 16.417], [5.811, 1.848, 15.071], [9.473, 5.902, 15.431], [7.904, 1.886, 13.386], [4.862, 9.512, 14.168], [8.396, 2.116, 18.05], [6.529, 9.243, 12.53], [3.23, 1.968, 18.231], [4.509, 7.318, 17.781], [9.424, 1.042, 14.533], [8.964, 1.849, 16.399], [1.696, 4.915, 16.774], [4.679, 0.234, 17.988], [2.003, 7.318, 17.77], [4.13, 7.46, 15.37], [0.311, 3.876, 19.441], [6.329, 9.633, 16.175], [4.352, 3.758, 18.014], [6.886, 9.076, 14.573], [6.708, 2.948, 17.648], [7.649, 0.321, 18.236], [4.547, 9.252, 12.284], [8.37, 9.085, 18.366], [6.639, 7.252, 14.605], [8.56, 9.687, 14.563]]}, "notes_on_the_results": {"known_limit": "Where our DFT code holds a lanthanide's 4f shell in the core, it uses pslibrary's PAW files with an added f projector. That projector was set by agreement with VASP, so a repeat in VASP isn't wholly independent. "}, "run_times": ["melt and quench of 2 cells with the learned potential PET-MAD, 64 runs (167 atoms): 1,998 to 6,622 s each on 4 vCPUs (AMD EPYC, Intel Xeon).", "r²SCAN relaxation in our DFT code, 128 runs (167 atoms): 124 to 1,223 s each on 16 vCPUs (AMD EPYC, Intel Xeon).", "HSE06 single point in our DFT code, 4 runs (167 atoms): 518 to 1,206 s each on 16 vCPUs (AMD EPYC, Intel Xeon)."]}